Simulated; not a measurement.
{"formula": "CsSr2Br5", "space_group": "Immm", "property": "band gap under pressure", "method": {"name": "r²SCAN+rVV10, from cells of slightly less and more volume with the shape and atoms relaxed, at 0 K", "program": "dft", "known_error": "In our tests of r²SCAN on nine mostly stiff crystals without moments, the gap's dE/d ln V was on average 1.0 eV from the measured one and its dE/dP 7 meV per GPa, though a soft crystal's error per GPa can be many times that."}, "notes": ["The remaining notes are on the crystal's structure and ground state.", "The gap of a halide in r²SCAN+rVV10 is typically 25 to 35% too narrow, by our tests."], "structure": {"cell": {"a": 4.606, "b": 7.687, "c": 16.035}, "sites": [["Cs", "2a", 0, 0, 0], ["Sr", "4j", 0.5, 0, 0.3141], ["Br", "2d", 0.5, 0, 0.5], ["Br", "8l", 0, 0.2628, 0.3454]], "relaxed_in": "r²SCAN+rVV10", "starting_structure": "a calculated one from the Alexandria database"}, "values": {"gap_slope_with_pressure_meV_per_GPa": null, "gap_slope_with_log_volume_eV": null, "least_direct_gap_slope_with_log_volume_eV": -1.38, "hydrostatic_bulk_modulus_GPa": 21.7}, "ground_state": {"method": "r²SCAN+rVV10", "program": "dft", "energy_above_hull_meV_per_atom": 28, "band_gap_eV": 4.52, "magnetic_order": "none"}, "notes_on_the_results": {"notes": ["With 2% less and more volume (steps of 0.02 in ln V), and the shape and atoms relaxed, the pressure changes by +0.45 and −0.41 GPa, which is a bulk modulus of 21.7 GPa. Each 1% of volume changes a by 0.45%, b by 0.21% and c by 0.34%.", "The r²SCAN+rVV10 gap changes by −60 meV when squeezed and by −29 meV when stretched. Those make no single slope, as the bottom of the conduction bands moves to another k-point when squeezed. The squeezed side alone gives a dE/d ln V of 3.00 eV and the stretched side −1.46, and neither counts as a result.", "The least direct gap changes by +26 meV when squeezed and by −29 meV when stretched, so its dE/d ln V is −1.38 eV and its dE/dP is 63.5 meV per GPa.", "The remaining notes are on the crystal's structure and ground state.", "The crystal lies 28 meV per atom above another structure of this formula, one built by analogy with a form of Sr₂InBr₅, in space group P2_1/c."]}, "run_times": {"this_property": ["r²SCAN+rVV10 relaxation in a fixed cell, 6 runs (8 atoms, 135 k-points): from 5 s (1 step) to 10 s (4 steps) on 16 vCPUs (Intel Xeon), summing to 46 s.", "r²SCAN+rVV10 single point with band energies, 3 runs (8 atoms, 45 k-points): from 19 s (bands at 34 k-points) to 21 s (bands at 36 k-points) on 4 vCPUs (Intel Xeon), summing to 61 s.", "Together these used 16 vCPU-minutes."]}}